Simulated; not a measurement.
{"formula": "SrLaAuS3", "space_group": "Cmcm", "property": "phonon spectrum", "method": {"name": "harmonic phonons by finite displacements in r²SCAN", "program": "Our DFT code for the forces and phonopy 4.13 for the interpolation, with our own scripts for the force constants and sums", "known_error": "In our tests of r²SCAN, 11 of 136 crystals with a measured structure had an imaginary mode, and in 7 crystals whose lowest mode was at 20i to 73i cm⁻¹, VASP's lay within 9 cm⁻¹ of it."}, "notes": ["The force constants are from frozen waves at 6 distinct wavevectors, on a superlattice that is at least 8 Å across.", "The LO–TO splitting is from Born charges and ε∞ found by perturbation theory in our DFT code with r²SCAN.", "The zone's boundary is listed only where a wave doubles the cell.", "The dispersion's lines are in the reciprocal axes of the conventional cell, and run from Γ up to the wave that doubles the primitive cell. A point with * is interpolated, which is least sure for the lowest branches, and can make a real mode imaginary. At ζ = 0 the longitudinal modes have their shift for that direction. On a superlattice under 10 Å across, a low mode with * can be off by half or more, as one was in our test of HfVGe.", "A negative frequency is an imaginary one.", "Wavevectors q are in the reciprocal axes of the conventional cell. After ≡ comes the shortest equivalent one.", "The values leave out spin–orbit coupling.", "The remaining notes are on the crystal's structure and ground state.", "The gap in r²SCAN is typically 20 to 30% too narrow, by our tests."], "caution": "Some of these results are doubtful; see the notes after them.", "structure": {"cell": {"a": 4.126, "b": 13.342, "c": 10.78}, "sites": [["Sr", "4c", 0, 0.2474, 0.25], ["La", "4a", 0, 0, 0], ["Au", "4c", 0, 0.5282, 0.25], ["S", "4c", 0, 0.9107, 0.25], ["S", "8f", 0, 0.3559, 0.569]], "relaxed_in": "r²SCAN", "starting_structure": "a calculated one from the Open Quantum Materials Database"}, "values": {"has_imaginary_modes": true, "most_imaginary_frequency_cm-1": -26, "most_imaginary_at": "q = (1, 0, 0) ≡ (0, 1, 0)", "highest_frequency_cm-1": 283, "optical_frequencies_at_gamma_cm-1": [-15, 12, 42, 51, 56, 59, 65, 65, 69, 78, 92, 99, 106, 125, 132, 160, 163, 165, 177, 179, 195, 199, 202, 202, 209, 210, 235, 238, 241, 246, 264, 266, 283], "frequencies_at_zone_boundary_cm-1": {"q = (1, 0, 0) ≡ (0, 1, 0)": [-26, -13, 13, 40, 43, 48, 53, 54, 64, 68, 71, 76, 80, 80, 88, 115, 121, 154, 163, 163, 169, 169, 176, 190, 192, 201, 205, 206, 215, 217, 245, 256, 265, 269, 279, 281], "q = (1, 0, 1/2) ≡ (0, 1, 1/2)": [1, 1, 37, 37, 45, 45, 53, 53, 60, 60, 80, 80, 83, 83, 96, 96, 130, 130, 162, 162, 173, 173, 190, 190, 197, 197, 205, 205, 216, 216, 248, 248, 273, 273, 277, 277], "q = (0, 0, 1/2)": [2, 2, 20, 20, 40, 40, 45, 45, 57, 57, 78, 78, 88, 88, 106, 106, 120, 120, 163, 163, 178, 178, 197, 197, 202, 202, 209, 209, 234, 234, 247, 247, 256, 256, 278, 278], "q = (1/2, 1/2, 0)": [32, 40, 41, 43, 51, 52, 53, 56, 71, 77, 93, 95, 97, 110, 124, 124, 131, 144, 172, 176, 185, 190, 192, 199, 201, 207, 221, 235, 236, 240, 247, 249, 250, 251, 270, 276], "q = (1/2, 1/2, 1/2)": [36, 36, 42, 42, 52, 52, 56, 56, 77, 77, 94, 94, 104, 104, 122, 122, 137, 137, 175, 175, 189, 189, 198, 198, 203, 203, 226, 226, 240, 240, 245, 245, 252, 252, 273, 273]}, "dispersion_cm-1": {"(ζ, 0, 0)": {"ζ = 0": [0, 0, 0, 11, 12, 42, 51, 56, 59, 65, 65, 69, 78, 92, 99, 106, 125, 132, 160, 163, 177, 179, 195, 199, 199, 202, 209, 210, 235, 238, 241, 246, 264, 266, 268, 283], "ζ = 1/2*": [32, 41, 42, 43, 50, 52, 54, 55, 71, 77, 93, 96, 97, 112, 118, 124, 138, 140, 173, 175, 185, 191, 193, 201, 201, 205, 220, 235, 237, 240, 244, 246, 251, 255, 270, 275], "ζ = 1": [-26, -13, 13, 40, 43, 48, 53, 54, 64, 68, 71, 76, 80, 80, 88, 115, 121, 154, 163, 163, 169, 169, 176, 190, 192, 201, 205, 206, 215, 217, 245, 256, 265, 269, 279, 281]}, "(0, ζ, 0)": {"ζ = 0": [-15, 0, 0, 0, 12, 42, 51, 56, 60, 65, 65, 69, 78, 92, 99, 106, 131, 141, 160, 163, 165, 177, 179, 195, 199, 202, 202, 209, 235, 238, 241, 246, 264, 265, 276, 283], "ζ = 1/2*": [-13, -11, 12, 34, 39, 41, 41, 56, 64, 65, 66, 71, 79, 87, 93, 108, 132, 146, 162, 164, 166, 173, 177, 192, 196, 204, 204, 204, 222, 225, 247, 253, 266, 266, 276, 283], "ζ = 1": [-26, -13, 13, 40, 43, 48, 53, 54, 64, 68, 71, 76, 80, 80, 88, 115, 121, 154, 163, 163, 169, 169, 176, 190, 192, 201, 205, 206, 215, 217, 245, 256, 265, 269, 279, 281]}, "(0, 0, ζ)": {"ζ = 0": [-15, 0, 0, 0, 12, 42, 55, 56, 59, 65, 65, 69, 78, 92, 103, 106, 125, 132, 160, 165, 177, 179, 195, 198, 202, 202, 209, 210, 235, 238, 240, 246, 258, 264, 266, 283], "ζ = 1/4*": [-11, 5, 10, 19, 27, 37, 52, 56, 56, 58, 72, 74, 83, 91, 99, 113, 122, 126, 161, 164, 177, 179, 196, 198, 202, 202, 209, 209, 233, 237, 244, 247, 257, 259, 272, 282], "ζ = 1/2": [2, 2, 20, 20, 40, 40, 45, 45, 57, 57, 78, 78, 88, 88, 106, 106, 120, 120, 163, 163, 178, 178, 197, 197, 202, 202, 209, 209, 234, 234, 247, 247, 256, 256, 278, 278]}}, "density_of_states": {"bin_width_cm-1": 20, "percent_of_modes": [2, 6, 14, 6, 8, 7, 6, 1, 8, 10, 8, 8, 9, 7, 0], "percent_imaginary": 0.5}, "mean_frequency_cm-1": null, "zero_point_energy_meV_per_atom": null, "vibrational_entropy_J_per_K_mol_atoms": null, "isochoric_heat_capacity_J_per_K_mol_atoms": null}, "ground_state": {"method": "r²SCAN", "program": "our DFT code", "energy_above_hull_meV_per_atom": 77, "magnetic_order": "none"}, "notes_on_the_results": {"notes": ["There are imaginary modes at 2 of the 6 wavevectors that were calculated. The lowest calculated mode is 26i cm⁻¹ at the zone-boundary point q = (1, 0, 0) ≡ (0, 1, 0). It has 44% of its kinetic energy on Sr, 26% on La, 18% on S and 13% on Au, and moves the atoms mostly along c. Sr moves furthest. So the crystal would distort at 0 K, unless zero-point motion prevents it. Heat can make such a structure stable, which harmonic phonons can't show.", "The optical frequencies at Γ are without the shift of the longitudinal modes, which takes none above the highest.", "The sums over the modes don't count as values, since they need every mode to be real. With every imaginary mode, which is 0.5% of all, taken as a real one of the same size, the sums over the zone give a mean frequency of 146 cm⁻¹, a zero-point energy of 27.2 meV per atom, and at 298 K an entropy of 39.8 and a heat capacity of 23.7 J/(K·mol of atoms). The lowest gap in the spectrum runs from 154 to 160 cm⁻¹."]}, "run_times": {"this_property": ["Our DFT code, r²SCAN single point (12 atoms, 96 k-points): 19 s on 4 vCPUs (Intel Xeon).", "Our DFT code, r²SCAN single point, 55 runs: from 9 s (12 atoms, 96 k-points) to 69 s (24 atoms, 48 k-points) on 16 vCPUs, summing to 32 min.", "Our DFT code, r²SCAN DFPT permittivity and Born charges with their ground state (12 atoms, 81 k-points, further k-points of its own for the field's response): 71 s on 16 vCPUs (Intel Xeon).", "phonopy, phonon spectrum and thermal properties from given force constants (12 atoms): 3 s on 4 vCPUs (AMD EPYC).", "phonopy, phonon density of states from given force constants (12 atoms): 2 s on 4 vCPUs (AMD EPYC).", "phonopy, phonon dispersion from given force constants (12 atoms): 1 s on 4 vCPUs (AMD EPYC).", "Together these used 8.9 vCPU-hours."]}}